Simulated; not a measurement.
{"formula": "BaSrGa2Al2", "space_group": "P4mm", "property": "orbital make-up of the electronic states", "method": {"name": "r²SCAN, with Löwdin's projections of the states", "program": "our DFT code", "known_error": "In our tests on 61 crystals, our DFT code and VASP agreed within 0.05 eV on a centre and 1 point on a share nine times in ten, but another choice of orbitals often changes a share by 10 to 60% of itself, and typically moves a centre by 0.1 eV, or by 0.3 for an early metal's d and 0.7 for a metal's p."}, "notes": ["Our DFT code projects the states on free atoms' orbitals, made orthogonal by Löwdin's method, and our own script averages over energy, so counts and shares are approximate.", "A shell's centre is the mean energy of the middle 80% of its filled states, over all its element's atoms, and its marks are the means around their 10% and 90% points. Its count includes its share of the bonds, so a formally empty shell has one too.", "Energies are from the Fermi level, and states are counted down to −17 eV. A shell may have gaps between its marks, so its centre is a mean and needn't be a level. Weight in a distant band can pull a mark far out, and the centre too.", "Densities of states are of both spins, and are converged to about 5%, except beside narrow peaks and in dips. Those at the Fermi level are averaged over about 0.1 eV, so beside a steep edge they take in its tail.", "The rest of the states lies in shells that aren't named, such as most elements' outer s, or in no orbital, as between the atoms. Most metals' empty p shells aren't projected on, so their neighbours' counts and shares take in part of that weight.", "The empty d shells of Ba and Sr are projected on for the shares, and not for the counts.", "The d shells of Ba and Sr are wide enough to take in part of the neighbours' states, so their weight at the Fermi level can be too high.", "These states are calculated without spin–orbit coupling, which would split Ba 5p."], "structure": {"cell": {"a": 4.441, "c": 8.056}, "sites": [["Ba", "1a", 0, 0, 0], ["Sr", "1b", 0.5, 0.5, 0.3573], ["Ga", "1a", 0, 0, 0.4708], ["Ga", "1b", 0.5, 0.5, 0.8613], ["Al", "2c", 0.5, 0, 0.6677]], "relaxed_in": "r²SCAN", "starting_structure": "a calculated one from the Open Quantum Materials Database"}, "values": {"filled_shells": {"Ba 5p": {"electrons_per_atom": 5.9, "centre_eV": -14.1, "lower_mark_eV": -14.3, "upper_mark_eV": -13.4}, "Ga 4s": {"electrons_per_atom": 1.3, "centre_eV": -6.05, "lower_mark_eV": -8.7, "upper_mark_eV": -2.5}, "Ga 4p": {"electrons_per_atom": 2.8, "centre_eV": -2.33, "lower_mark_eV": -5.9, "upper_mark_eV": -0.7}, "Al 3p": {"electrons_per_atom": 2.1, "centre_eV": -3.62, "lower_mark_eV": -8.0, "upper_mark_eV": -1.0}}, "states_at_the_fermi_level_per_eV_per_atom": 0.16, "mean_states_per_eV_per_atom_in_ranges_from_the_fermi_level": {"−1.5 to 0 eV": 0.4, "−0.3 to 0 eV": 0.17, "0 to 0.3 eV": 0.28, "0 to 1.5 eV": 0.53}, "shares_at_the_fermi_level_percent": {"Ga 4p": 30, "Al 3p": 21, "Ba 5d": 18, "Sr 4d": 16, "Ga 4s": 2, "the rest": 13}, "states_at_the_fermi_level_per_eV_per_atom_of_its_element": {"Ba 5d": 0.18, "Sr 4d": 0.15, "Ga 4s": 0.009, "Ga 4p": 0.14, "Al 3p": 0.1}}, "ground_state": {"method": "r²SCAN", "program": "our DFT code", "energy_above_hull_meV_per_atom": 13, "magnetic_order": "none"}, "notes_on_the_results": {"notes": ["Within 1.5 eV of the Fermi level the density of states, per eV and atom and averaged over about 0.1 eV, is highest (1.11) at +0.85 eV. It stays above half of that from +0.38 to +0.97 eV. Within 1.5 eV of the Fermi level it is lowest (0.11) at −0.05 eV."]}, "run_times": {"this_property": ["Our DFT code, r²SCAN single point with density of states, 2 runs (6 atoms, 320 k-points, 1,800-point k-mesh for the density of states): 42 to 65 s each on 4 vCPUs (AMD EPYC).", "Of these, the runs added for the analysis of the shells (methods run: r²SCAN) used 2.8 vCPU-minutes.", "Of these, the runs added for the analysis of the Fermi level (methods run: r²SCAN) used 4.3 vCPU-minutes.", "A calculation may also rest on runs that weren't added for it."]}}